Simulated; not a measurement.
{"formula": "NbFeNi2", "space_group": "P4/mmm", "property": "magnetocrystalline anisotropy and orbital moments", "method": {"name": "r²SCAN with spin–orbit coupling, in the projected form, by second variation, summed by tetrahedra", "program": "dft", "known_error": "On 20 ferromagnetic metals in our tests, given their measured structures and orders, it had the measured easy direction for 16 and the anisotropy constant within a factor of two for 10, but another order can reverse its sign. r²SCAN has no unique form for spins that can tilt. On 60 random magnets with small cells, in the DFT code but with smearing, older PAW data and coarser k-meshes, the spin–orbit part in its multicollinear form, which we trust less, differed from the projected form's by a median of 21%, and had the other sign for 6. In the projected form, second variation came within 10% of self-consistent runs for 56 of the 58 of those that had both."}, "notes": ["The anisotropy field is 2K/M, the magnetic hardness is √(K/μ₀M²), and the bound on the energy product is for a coercivity as large as that field.", "The anisotropy is for 0 K, and includes the dipolar energy. We haven't tested the orbital moments against measurements.", "The remaining notes are on the crystal's structure and ground state.", "r²SCAN puts the magnetic metals Cr, Fe and Co too low in energy beside many of their compounds, so one that has been made can seem unstable, most of all where that element is among its competing phases.", "r²SCAN can give a metal moments that are too large, or that the real one lacks, and can choose the wrong order."], "caution": "Some of these results are doubtful; see the notes after them.", "structure": {"cell": {"a": 3.65, "c": 3.698}, "sites": [["Nb", "1a", 0, 0, 0], ["Fe", "1c", 0.5, 0.5, 0], ["Ni", "2e", 0, 0.5, 0.5]], "relaxed_in": "r²SCAN", "starting_structure": "a calculated one from the Alexandria database"}, "values": {"anisotropy_constant_MJ_per_m3": 0.12, "anisotropy_energy_meV_per_magnetic_atom": 0.037, "easy_axis": "c", "direction_is_clear_of_the_k_point_error": true, "anisotropy_field_T": 1.4, "magnetic_hardness_parameter": 1.8, "bound_on_the_energy_product_kJ_per_m3": 9, "spin_magnetisation_T": 0.22, "orbital_moments_μB": {"spins along c": {"Nb": -0.016, "Fe": 0.048, "Ni": 0.007}, "spins along a": {"Nb": -0.006, "Fe": 0.039, "Ni": 0.005}}}, "ground_state": {"method": "r²SCAN", "program": "dft", "energy_above_hull_meV_per_atom": 119, "magnetic_order": "ferrimagnetic"}, "notes_on_the_results": {"notes": ["Spin–orbit coupling is added to the collinear state by second variation. In r²SCAN the spin moments within atomic spheres are Nb −0.51, Fe 2.11, Ni −0.19 μB. The magnetic atoms are taken to be those of Fe.", "The easy axis is c. Spins at right angles to it, along a, cost 0.0372 meV per magnetic atom more, so K = 0.121 MJ/m³, to within about 0.039 from the k-points and how they are summed.", "In meV per magnetic atom, the energy along a less that along c is made of +0.0335 from spin–orbit coupling in second variation with smearing, −0.0147 from removing the smearing and +0.0184 from the dipolar fields between the atoms (without a sample's shape). Half the change in each element's spin–orbit energy is Nb −0.0486, Fe +0.1400, Ni −0.0603. That splits what two elements cause together equally between them, and would add up to the first part if second order were exact.", "Orbital moments are means over a site's atoms, projected on orthogonalised (Löwdin) atomic orbitals, in second variation, and positive where parallel to the atom's spin.", "The elements' parts nearly cancel, so second variation may be far off a self-consistent result.", "The dipolar part is summed over the spin density of the run without spin–orbit coupling. It leaves out each atom's field on itself, taking an atom to be all the points that lie nearest to it. With touching spheres as the atoms, it would be +0.0202 meV per magnetic atom, in place of +0.0184.", "In its projected form, r²SCAN sees the spin density only along the direction that is being tested, so a tilt of the spins away from that direction has no exchange field.", "The finest k-mesh has 5,488 points. The directions' energies are summed on it by tetrahedra, which have no smearing but converge more slowly with the k-mesh. The density, the spin and orbital moments and the elements' shares have a Gaussian smearing of 0.1 eV. The PAW data and the cutoff, of 561 eV, are the defaults of the DFT code."]}, "run_times": {"this_property": ["r²SCAN single point (4 atoms, 686 k-points, spin-polarised): 11 s on 4 vCPUs (Intel Xeon).", "NumPy and SciPy, dipolar sum over the spin density: 2 s on 4 vCPUs (Intel Xeon).", "r²SCAN single point with force-theorem magnetic anisotropy, continued from the converged state (4 atoms, 686 k-points, 5,488-point k-mesh for the non-self-consistent bands, spin-polarised): 71 s on 4 vCPUs (Intel Xeon).", "Together these used 5.6 vCPU-minutes."]}}